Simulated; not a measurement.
{"material": "amorphous Ge₃₄As₂₈Te₃₈", "family": "infrared chalcogenide glasses", "design": {"base": "Ge", "second": "As", "second_percent": 28, "third": "Te", "third_percent": 38, "fourth": null, "fourth_percent": 0}, "nominal_atomic_percent": {"As": 28.0, "Ge": 34.0, "Te": 38.0}, "method": "One cell of this glass, which learned potentials quenched from the melt and DFT then relaxed. One cell's values scatter about the glass's. The melts were cooled under a load, which was chosen to bring six trial glasses near their measured densities. So fast a quench leaves more disorder than a real glass has, and the composition may really crystallise or unmix. The cells were relaxed in r²SCAN+rVV10 at one k-point, without spin, first by VASP and then more tightly by our DFT code, which moved this cell's atoms by up to 1.43 Å. The density, the neighbours, the spectrum and HSE06's levels are our DFT code's, of the cells as it left them. The moduli, the formation energy and any dielectric constant are VASP's, of the cells as VASP had left them. A cell counts as relaxed if no force is over 0.15 eV/Å. A learned potential proposes how the ions follow a strain or a field, and directions in which it slides are pinned. That can leave one cell's modulus a fifth too high. The moduli are Voigt's averages, an upper bound. Neighbours are counted within 0.4 Å of the sum of their covalent radii but not across four-membered rings, and their means are over the atoms. The mean bond length averages each kind of bond's median. The formation energy is from the elements' crystals and molecules, whose runs had their own cutoff and k-meshes, with no correction. The electrons' responses are plain r²SCAN's. The spectrum is our DFT code's, of independent electrons on a 2×2×2 mesh, with the empty bands raised by HSE06's shift. Tauc's line is fitted where α is 100,000 to 400,000 per cm. The index is at 1550 nm, from that spectrum alone. The index leaves out the defects' absorption, below the Tauc gap or under 0.25 eV in r²SCAN. A nearly gapless cell's index can be a fifth from the others'. In plain r²SCAN this cell's gap is 0.54 eV at Γ, but 0.37 eV on the spectrum's mesh, so a gap at Γ overstates its band gap.", "check_against_measurements": {"summary": "Against measurements on chalcogenide films and glasses, this method's mean error, and its root-mean-square error in a change, were: density 3% low and 4% (32 cases, and 1 with no value); Young's modulus 14% low and 20% (32 cases); index 7% high and 11% (18 cases); dielectric constant κ 4% high and 24% (8 cases, and 2 with no value); Tauc gap 22% low and 29% (27 cases). Over amorphous materials of all sorts, they were 1% high and 2% for 50 bond lengths, and 1% high and 13% for 53 coordination numbers. Between like materials the Tauc gap did no better than predicting no change. There were too few cases to judge dielectric constant κ. No formation energy or thermal conductivity was compared. The check didn't have our DFT code's relaxation, spectra and levels, so the errors with those are untested.", "properties": {"density": {"bar": "met", "least_change_taken_as_resolved": "10%"}, "Young's modulus": {"bar": "missed, with an error in a change of 20%, against a bar of 13% and 44% for predicting no change", "least_change_taken_as_resolved": "22%"}, "refractive index": {"bar": "missed, with an error in a change of 11%, against a bar of 3.5% and 22% for predicting no change", "least_change_taken_as_resolved": "13%"}, "mean bond length": {"bar": "missed, with an error in a change of 2.7% among films, against a bar of 2% and 22% for predicting no change", "least_change_taken_as_resolved": "4%"}, "mean coordination number": {"bar": "missed, with an error in a change of 13% (15% among films), against a bar of 10% and 69% for predicting no change", "least_change_taken_as_resolved": "17%"}}, "failed": {"Tauc gap, between like materials": "an error in a change of 29%, against a bar of 9% and 24% for predicting no change"}}, "atoms_in_the_cell": {"As": 28, "Ge": 34, "Te": 38}, "density_g_per_cm3": 5.248, "youngs_modulus_gpa": null, "mean_coordination": 3.0, "mean_bond_length_angstrom": 2.587, "formation_energy_ev_per_atom": 0.084, "refractive_index": 4.332, "tauc_gap_ev": 0.493, "bulk_modulus_gpa": null, "shear_modulus_gpa": null, "electronic_dielectric_constant": null, "hse06_gap_between_levels_at_gamma_ev": 0.744, "failures": [], "structure_from_the_learned_potential": {"cubic_cell_side_angstrom": 14.331, "positions_angstrom": {"As": [[5.947, 13.559, 2.372], [9.687, 12.221, 8.869], [12.258, 8.075, 14.117], [0.798, 3.569, 12.848], [13.545, 5.234, 11.987], [4.772, 3.422, 2.564], [1.12, 0.062, 0.036], [11.175, 3.897, 8.843], [3.448, 1.109, 5.197], [9.493, 0.036, 7.43], [2.025, 14.193, 3.606], [10.308, 5.855, 2.539], [11.72, 4.442, 1.052], [6.704, 7.979, 10.063], [11.173, 2.399, 11.982], [12.613, 8.188, 10.615], [0.149, 7.632, 9.073], [6.896, 3.735, 10.889], [5.66, 10.408, 12.642], [9.088, 1.308, 11.184], [11.344, 10.136, 5.559], [2.327, 1.42, 1.734], [2.996, 3.454, 4.324], [0.536, 5.967, 4.325], [2.577, 0.791, 12.539], [13.449, 5.962, 0.067], [9.729, 9.9, 2.059], [0.968, 1.928, 11.03]], "Ge": [[13.319, 10.569, 10.61], [7.033, 11.6, 4.742], [9.364, 2.124, 8.832], [7.507, 10.589, 14.293], [3.956, 6.527, 13.99], [11.352, 8.056, 2.055], [12.88, 9.147, 3.847], [7.982, 5.918, 10.491], [12.137, 11.953, 8.924], [14.302, 9.256, 0.534], [12.234, 3.98, 6.6], [1.061, 9.947, 9.32], [9.606, 5.795, 8.639], [10.533, 12.078, 12.753], [0.863, 7.228, 2.108], [8.584, 9.861, 10.053], [5.373, 1.284, 3.657], [6.639, 7.797, 7.581], [7.996, 5.481, 1.536], [1.071, 6.792, 11.193], [5.378, 11.683, 8.683], [6.036, 9.19, 1.622], [10.367, 13.599, 10.776], [10.163, 3.998, 13.521], [0.397, 0.429, 7.651], [2.079, 4.819, 8.263], [4.498, 4.186, 11.227], [10.936, 11.479, 3.526], [10.851, 0.549, 5.448], [3.775, 12.598, 2.985], [12.939, 11.62, 6.664], [7.288, 13.854, 6.275], [13.936, 1.954, 14.3], [4.178, 12.143, 13.479]], "Te": [[9.769, 13.79, 3.362], [8.679, 13.021, 0.037], [6.96, 3.124, 8.308], [6.658, 7.135, 14.237], [10.878, 3.011, 4.658], [8.539, 6.427, 6.358], [3.64, 6.483, 10.346], [7.402, 1.886, 5.085], [3.405, 6.667, 2.308], [4.394, 11.189, 5.068], [1.137, 11.253, 7.022], [6.777, 12.001, 10.951], [6.56, 5.043, 3.662], [12.626, 6.41, 5.711], [10.785, 8.188, 8.707], [9.463, 9.614, 12.656], [4.225, 4.686, 6.478], [2.728, 12.763, 11.39], [13.168, 11.616, 13.014], [1.63, 8.789, 12.794], [0.336, 2.953, 6.713], [1.035, 8.555, 4.589], [3.106, 2.585, 9.54], [8.093, 3.108, 0.436], [3.665, 9.806, 9.648], [0.105, 2.752, 2.4], [11.575, 0.853, 14.046], [9.823, 6.26, 12.301], [7.92, 8.731, 3.521], [13.325, 11.385, 2.444], [13.332, 13.961, 5.472], [7.327, 10.349, 7.196], [4.243, 3.809, 13.743], [2.819, 11.086, 1.101], [4.406, 7.507, 6.217], [5.232, 0.092, 14.307], [12.885, 14.33, 9.769], [5.662, 14.314, 8.3]]}}, "structure_relaxed_by_dft": {"cubic_cell_side_angstrom": 14.389, "positions_angstrom": {"As": [[6.042, 13.677, 2.187], [9.893, 12.46, 8.964], [12.178, 8.152, 14.155], [0.836, 3.669, 13.247], [13.698, 5.223, 12.082], [4.681, 3.423, 2.636], [0.866, 0.009, 0.314], [11.288, 3.967, 8.906], [3.559, 0.891, 5.244], [9.547, 0.07, 7.541], [2.149, 14.08, 3.658], [10.425, 5.85, 2.559], [11.839, 4.556, 1.021], [6.755, 7.997, 10.185], [11.248, 2.336, 12.213], [12.557, 8.231, 10.525], [0.033, 7.575, 9.034], [6.886, 3.737, 10.963], [5.577, 10.504, 12.743], [9.209, 1.28, 11.276], [11.53, 10.202, 5.503], [2.222, 1.359, 1.872], [3.02, 3.267, 4.592], [0.575, 5.929, 4.172], [2.305, 0.725, 12.85], [13.536, 6.156, 0.019], [9.734, 9.877, 2.045], [0.873, 2.045, 11.368]], "Ge": [[13.247, 10.628, 10.435], [7.206, 11.56, 4.821], [9.541, 2.139, 8.994], [7.367, 10.672, 0.087], [4.04, 6.709, 13.936], [11.424, 8.087, 2.067], [13.021, 9.15, 3.776], [8.002, 5.922, 10.529], [12.322, 12.23, 8.76], [14.109, 9.751, 0.082], [12.392, 3.901, 6.667], [0.959, 9.912, 9.256], [9.599, 5.763, 8.642], [10.238, 12.075, 12.686], [0.72, 7.363, 2.017], [8.563, 9.858, 10.199], [5.415, 1.255, 3.626], [6.643, 7.895, 7.688], [8.026, 5.571, 1.662], [1.098, 6.733, 11.093], [5.297, 11.544, 8.695], [6.035, 9.175, 1.78], [10.81, 13.777, 10.919], [10.207, 4.036, 13.603], [0.753, 0.47, 7.37], [2.7, 5.981, 7.391], [4.423, 4.047, 11.053], [10.982, 11.47, 3.465], [10.992, 0.4, 5.567], [3.943, 12.613, 2.879], [13.174, 11.705, 6.539], [7.347, 13.866, 6.333], [13.832, 2.005, 0.24], [4.098, 12.287, 13.478]], "Te": [[9.796, 13.763, 3.475], [8.708, 13.019, 0.204], [7.132, 3.031, 8.458], [6.774, 7.238, 14.365], [10.934, 2.871, 4.818], [8.426, 6.396, 6.406], [3.557, 6.311, 10.036], [7.452, 1.829, 5.101], [3.294, 6.694, 2.128], [4.545, 11.213, 4.95], [1.308, 11.223, 7.01], [6.736, 11.977, 10.961], [6.462, 5.066, 3.722], [12.701, 6.278, 5.606], [10.755, 8.155, 8.609], [9.27, 9.583, 12.859], [4.472, 4.1, 6.608], [2.52, 12.904, 11.48], [13.075, 11.776, 12.819], [1.728, 8.771, 12.616], [0.421, 3.155, 7.181], [1.057, 8.507, 4.656], [3.04, 2.227, 9.832], [8.091, 3.258, 0.461], [3.376, 9.951, 10.23], [0.045, 2.684, 2.718], [11.468, 0.871, 14.372], [9.99, 6.202, 12.208], [8.027, 8.688, 3.6], [13.396, 11.395, 2.342], [13.506, 14.037, 5.308], [7.477, 10.43, 7.305], [4.095, 4.014, 13.606], [2.817, 11.139, 1.046], [4.29, 8.019, 6.599], [5.066, 0.215, 14.318], [13.337, 0.14, 9.414], [5.627, 14.149, 8.281]]}}, "structure_as_vasp_had_left_it": {"cubic_cell_side_angstrom": 14.409, "positions_angstrom": {"As": [[6.027, 13.688, 2.193], [9.946, 12.527, 9.049], [12.177, 8.195, 14.206], [0.802, 3.738, 13.267], [13.744, 5.348, 12.112], [4.745, 3.425, 2.654], [0.938, 0.08, 0.15], [11.378, 4.027, 8.969], [3.463, 0.938, 5.178], [9.492, 0.114, 7.654], [2.123, 14.033, 3.598], [10.419, 5.868, 2.591], [11.865, 4.591, 1.066], [6.826, 8.057, 10.187], [11.295, 2.382, 12.283], [12.647, 8.247, 10.568], [0.121, 7.612, 9.095], [6.962, 3.789, 11.02], [5.635, 10.645, 12.653], [9.264, 1.323, 11.339], [11.497, 10.144, 5.525], [2.27, 1.315, 1.829], [3.002, 3.335, 4.506], [0.6, 5.915, 4.183], [2.383, 0.879, 12.736], [13.551, 6.209, 0.056], [9.734, 9.923, 2.038], [0.798, 2.163, 11.354]], "Ge": [[13.306, 10.659, 10.494], [6.987, 11.352, 4.7], [9.602, 2.203, 9.058], [7.382, 10.741, 0.036], [4.035, 6.712, 13.965], [11.405, 8.107, 2.093], [13.024, 9.131, 3.804], [8.065, 5.979, 10.545], [12.359, 12.232, 8.8], [14.125, 9.782, 0.121], [12.386, 3.908, 6.69], [0.995, 9.959, 9.295], [9.674, 5.817, 8.662], [10.295, 12.197, 12.752], [0.749, 7.401, 2.062], [8.616, 9.93, 10.153], [5.413, 1.235, 3.654], [6.668, 7.953, 7.686], [8.027, 5.609, 1.658], [1.209, 6.831, 11.181], [5.387, 11.464, 8.656], [5.95, 9.239, 1.719], [10.9, 13.867, 10.969], [10.241, 4.091, 13.655], [0.788, 0.262, 7.309], [2.227, 4.854, 8.141], [4.506, 4.186, 11.174], [10.976, 11.476, 3.516], [10.954, 0.364, 5.68], [3.949, 12.529, 2.891], [13.147, 11.637, 6.569], [7.298, 13.767, 6.351], [13.873, 2.05, 0.231], [4.136, 12.414, 13.392]], "Te": [[9.725, 13.733, 3.6], [8.724, 13.095, 0.24], [7.15, 3.001, 8.532], [6.774, 7.269, 14.358], [10.934, 2.824, 4.864], [8.482, 6.425, 6.433], [3.714, 6.437, 10.178], [7.429, 1.76, 5.172], [3.347, 6.794, 2.171], [4.395, 10.656, 4.686], [1.286, 11.198, 6.991], [6.831, 12.108, 10.883], [6.489, 5.09, 3.736], [12.732, 6.264, 5.602], [10.851, 8.199, 8.642], [9.332, 9.702, 12.815], [4.384, 4.065, 6.648], [2.604, 13.067, 11.361], [13.151, 11.825, 12.868], [1.759, 8.92, 12.67], [0.406, 2.909, 6.761], [1.044, 8.49, 4.71], [2.884, 2.588, 9.692], [8.108, 3.294, 0.465], [3.424, 10.011, 10.241], [0.093, 2.663, 2.71], [11.499, 0.914, 0.039], [10.025, 6.271, 12.273], [7.956, 8.783, 3.578], [13.405, 11.387, 2.383], [13.45, 13.944, 5.298], [7.587, 10.462, 7.22], [4.092, 4.002, 13.705], [2.823, 11.231, 0.894], [4.346, 7.862, 6.695], [5.107, 0.269, 14.333], [13.445, 0.107, 9.411], [5.173, 13.966, 7.899]]}}, "notes_on_the_results": {"why_null": "Values of youngs_modulus_gpa, bulk_modulus_gpa, shear_modulus_gpa and electronic_dielectric_constant that aren't known to be sound are left out."}, "run_times": ["melt and quench on a learned NEP in LAMMPS, and an anneal on PET-MAD-S 1.6, 6 runs (100 atoms): 698 to 1,151 s each on 4 vCPUs (AMD EPYC, Intel Xeon).", "r²SCAN+rVV10 relaxation in our DFT code, 6 runs (100 atoms): 50 to 220 s each on 8 vCPUs (AMD EPYC, Intel Xeon).", "r²SCAN optical spectrum and HSE06 levels in our DFT code, 6 runs (100 atoms): 113 to 140 s each on 16 vCPUs (AMD EPYC)."]}